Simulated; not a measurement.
{"formula": "BaEr2NiO5", "space_group": "Immm", "property": "band gap", "method": {"name": "HSE06, without phonons or spin–orbit coupling", "program": "our DFT code", "known_error": "In our tests on 44 magnetic insulators of 3d metals, HSE06 missed the measured gap, mostly an edge of absorption, by 0.7 eV on average, and was usually too wide."}, "notes": ["Whether the gap is direct is judged in the zone of the magnetic cell, which is twice as large as the crystal's primitive cell and folds its bands.", "Real 4f levels can lie within the gap, and absorb light below it.", "Excitations within a partly filled d shell can absorb light far below this gap.", "The remaining notes are on the crystal's structure and ground state.", "Er is calculated as trivalent, with its 4f electrons held in the core, so their moment and levels are left out. Its PAW file is pslibrary's, regenerated with an added f projector that was set by agreement with VASP.", "r²SCAN+U can choose the wrong magnetic order, or give one to a crystal that really has none."], "values": {"band_gap_eV": 3.68, "gap_type": "indirect", "least_direct_gap_eV": 4.12, "sizes_of_the_largest_moments_within_atomic_spheres_μB": {"Ni": 1.62}}, "measured": ["Measured: ordered moment 1.54 μB (for Ni, 4 K, neutron powder diffraction)."], "structure": {"cell": {"a": 3.748, "b": 5.708, "c": 11.239}, "sites": [["Ba", "2a", 0, 0, 0], ["Er", "4j", 0.5, 0, 0.297], ["Ni", "2c", 0.5, 0.5, 0], ["O", "2d", 0.5, 0, 0.5], ["O", "8l", 0, 0.2395, 0.3491]], "relaxed_in": "r²SCAN+U (U = 2.4 eV on Ni)", "starting_structure": "a measured one from the Crystallography Open Database"}, "ground_state": {"method": "r²SCAN+U", "program": "our DFT code", "energy_above_hull_meV_per_atom": 12, "band_gap_eV": 2.74, "magnetic_order_without_4f_moments": "antiferromagnetic"}, "run_times": {"this_property": ["Our DFT code, HSE06 single point with band energies (18 atoms, 36 k-points, bands at 5 k-points, spin-polarised): 5.9 min on 16 vCPUs (AMD EPYC)."]}}